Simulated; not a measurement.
{"formula": "La3Rh4Al7", "space_group": "C2/m", "property": "relaxed structure and formation energy", "method": {"name": "r²SCAN", "program": "dft", "known_error": "On alloys and other crystals with few anions or none in our tests, it missed measured formation enthalpies by 0.05 eV per atom and volumes by 1.5% on average. Its competing phases and elements may have used any of our builds. Put on one zero, their energies agreed within 0.13 meV per atom in nine of ten, but about one magnetic run in fifty ended in another state."}, "notes": ["A learned potential took the relaxation's first steps, and DFT finished it. No distortion of lower symmetry was looked for, except any that an order of spins or orbitals brings, so the crystal may be unstable against one.", "The hull is built from a list of measured and predicted phases of these elements, in the same method. Most of those were relaxed by a learned potential and then loosely by DFT, which in a few left the potential's cell as it was.", "In our tests the cohesive energies of 22 transition metals missed by 0.4 eV per atom on average, and a compound carries its elements' errors in proportion.", "The states at the Fermi level are averaged over about 0.1 eV.", "A label such as La1 counts that element's sites, in the structure's order.", "The formation energy is relative to double hcp La, fcc Rh and fcc Al.", "Our list of phases has no other structure of this formula, so none was compared."], "structure": {"cell": {"a": 15.55, "b": 4.319, "c": 9.713, "beta": 124.7}, "sites": [["La", "2a", 0, 0, 0], ["La", "4i", 0.3058, 0, 0.3002], ["Rh", "4i", 0.1055, 0, 0.8329], ["Rh", "4i", 0.3353, 0, 0.7079], ["Al", "2c", 0, 0, 0.5], ["Al", "4i", 0.151, 0, 0.42], ["Al", "4i", 0.3157, 0, 0.9822], ["Al", "4i", 0.4937, 0, 0.7061]], "relaxed_in": "r²SCAN", "before_relaxation": {"source": "a calculated one from the Alexandria database", "space_group": "C2/m", "cell": {"a": 15.7, "b": 4.319, "c": 9.665, "beta": 124.23}, "sites": [["La", "2a", 0, 0, 0], ["La", "4i", 0.3069, 0, 0.3007], ["Rh", "4i", 0.1086, 0, 0.8354], ["Rh", "4i", 0.3373, 0, 0.7118], ["Al", "2c", 0, 0, 0.5], ["Al", "4i", 0.1537, 0, 0.4225], ["Al", "4i", 0.317, 0, 0.9799], ["Al", "4i", 0.494, 0, 0.7053]]}}, "values": {"formation_energy_eV_per_atom": -0.798, "energy_above_hull_meV_per_atom": 86, "cohesive_energy_eV_per_atom": 4.99, "band_gap_eV": 0.0, "states_at_fermi_level_per_eV_per_atom": 0.51, "unenhanced_sommerfeld_coefficient_mJ_per_K2_per_mol_of_atoms": 1.21, "density_g_per_cm3": 6.3, "volume_Å3_per_atom": 19.15, "magnetic_order": "none", "dimensions_of_bonding": 3, "is_polar": false, "nearest_neighbours_Å": {"Rh–Al": 2.47, "La–Rh": 2.89}, "neighbours": {"La1": "6 Rh (2 at 2.89 and 4 at 3.32 Å, the nearest two 180° apart), 10 Al (2 at 3.35, 4 at 3.51 and 4 at 3.54 Å) and 2 La at 3.91 Å", "La2": "4 Rh (2 at 3.05 and 2 at 3.20 Å), 10 Al at 3.14 to 3.31 Å and 1 La at 3.91 Å [2 more Rh at 3.72 to 3.77 Å]", "Rh1": "6 Al at 2.60 to 2.72 Å and 3 La (1 at 2.89 and 2 at 3.20 Å)", "Rh2": "5 Al at 2.47 to 2.85 Å and 4 La (2 at 3.05 and 2 at 3.32 Å)", "Al1": "2 Rh at 2.67 Å, 6 Al (2 at 2.86 and 4 at 2.98 Å) and 4 La at 3.30 Å", "Al2": "3 Rh (2 at 2.56 and 1 at 2.63 Å), 3 Al (2 at 2.84 and 1 at 2.86 Å) and 4 La (1 at 3.21, 2 at 3.23 and 1 at 3.35 Å) [1 more Rh at 3.29 Å]", "Al3": "4 Rh (2 at 2.62, 1 at 2.72 and 1 at 2.85 Å), 3 Al (1 at 2.78 and 2 at 3.12 Å) and 5 La (2 at 3.14, 1 at 3.18 and 2 at 3.51 Å)", "Al4": "3 Rh (1 at 2.47 and 2 at 2.60 Å), 5 Al (1 at 2.78, 2 at 2.84 and 2 at 2.98 Å) and 2 La at 3.15 and 3.31 Å"}, "shortest_distances_of_other_pairs_Å": {"Rh–Rh": 3.98}, "lowest_mixture_of_other_formulas": [{"formula": "LaRhAl2", "space_group": "Cmcm", "share_of_atoms": 0.857, "formation_energy_eV_per_atom": -0.837, "structure_is_by_analogy": true}, {"formula": "RhAl", "space_group": "Pm-3m", "share_of_atoms": 0.143, "formation_energy_eV_per_atom": -1.167, "structure_is_from": "the Materials Project"}], "energy_above_that_mixture_meV_per_atom": 86}, "notes_on_the_results": {"notes": ["No lower state came from starting with parallel or opposed spins."]}, "run_times": {"relaxation_and_ground_state": ["The learned potential PET-MAD, first guess at the structure, which DFT may not use (14 atoms): 12 s on 4 vCPUs (AMD EPYC).", "r²SCAN single point, 3 runs (14 atoms): from 13 s (135 k-points, light settings) to 15 s (40 k-points, spin-polarised) on 4 vCPUs (AMD EPYC), summing to 41 s.", "r²SCAN single point, 9 runs: from 9 s to 22 s (both of those: 14 atoms, 135 k-points, spin-polarised, light settings) on 16 vCPUs, summing to 2.0 min.", "r²SCAN relaxation (14 atoms, 144 k-points, 7 steps): 10 s on 16 vCPUs (AMD EPYC).", "r²SCAN single point with band energies (14 atoms, 189 k-points, bands at 241 k-points): 17 s on 16 vCPUs (AMD EPYC).", "Together these used 43 vCPU-minutes."]}}